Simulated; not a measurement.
{"formula": "K4HBrCl2", "space_group": "P2/m", "property": "spin–orbit splittings at the band edges", "method": {"name": "r²SCAN with spin–orbit coupling", "program": "dft", "known_error": "In our tests on 11 semiconductors with no atom heavier than tellurium, r²SCAN's split-off energies were typically 5% under the measured ones (in Carrier and Wei, arXiv:cond-mat/0403409), while its gaps are usually too narrow, and its spin splittings have had only one test against measurement (Sakano et al., arXiv:1205.3005)."}, "notes": ["The bands, and so the gap, were made self-consistent with spin–orbit coupling, with no atom moved.", "The crystal has an inversion, which with time reversal keeps every level twofold, so no band's spins are split.", "Coordinates of k are in the reciprocal axes of the conventional cell.", "The remaining notes are on the crystal's structure and ground state.", "The gap in r²SCAN+rVV10 is typically 20 to 30% too narrow, by our tests."], "structure": {"cell": {"a": 7.627, "b": 4.404, "c": 7.642, "beta": 109.4}, "sites": [["K", "2m", 0.2518, 0, 0.7649], ["K", "2n", 0.2435, 0.5, 0.2356], ["H", "1a", 0, 0, 0], ["Br", "1f", 0, 0.5, 0.5], ["Cl", "1e", 0.5, 0.5, 0], ["Cl", "1g", 0.5, 0, 0.5]], "relaxed_in": "r²SCAN+rVV10", "starting_structure": "a calculated one from the Alexandria database"}, "values": {"r²SCAN_gap_without_the_coupling_eV": 4.35, "r²SCAN_gap_with_the_coupling_eV": 4.35, "valence_top_at": "zone-boundary point k = (0, 0.5, 0)", "conduction_bottom_at": "zone-boundary point k = (0.5, 0, 0)", "valence_spin_splitting_meV": 0, "valence_spin_splitting_coefficient_α_eV_Å": 0, "conduction_spin_splitting_meV": 0, "conduction_spin_splitting_coefficient_α_eV_Å": 0}, "ground_state": {"method": "r²SCAN+rVV10", "program": "dft", "energy_above_hull_meV_per_atom": 27, "magnetic_order": "none"}, "notes_on_the_results": {"notes": ["Without the coupling, neither edge is a threefold level that lies clear of the other bands, so no split-off energy is given."]}, "run_times": {"this_property": ["r²SCAN single point, 2 runs (8 atoms): 8 s (36 k-points) and 23 s (144 k-points) on 4 vCPUs (Intel Xeon).", "r²SCAN single point with band energies, 2 runs (8 atoms, 36 k-points): 9 s (bands at 35 k-points) and 19 s (bands at 109 k-points) on 4 vCPUs (Intel Xeon).", "r²SCAN+SOC single point with band energies (8 atoms, 36 k-points, with a search for the band edges over many further k-points): 8 s on 16 vCPUs (Intel Xeon).", "Together these used 6.1 vCPU-minutes."]}}